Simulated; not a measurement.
{"formula": "FeTaSe2", "space_group": "P2_1/c", "property": "Bader charges", "method": {"name": "r²SCAN+rVV10, with Bader's analysis of the density", "program": "our DFT code", "known_error": "In our tests on over 100 crystals, our DFT code's and VASP's mean charges of an element differed by 0.01 e in the median, and by about 0.3 e at most, in perchlorates, where our DFT code's match a calculation with all the electrons."}, "notes": ["A Bader charge is not an oxidation state: in a salt it's usually smaller, and in an alloy it also counts how the atoms share the space.", "Our own script averages the atoms' charges, and gives any maximum of the density on a bond between two like atoms of a non-metal or metalloid to those atoms.", "Electrons between the atoms, as in an electride, count as an atom's unless the density has a maximum there.", "The values leave out spin–orbit coupling.", "The remaining notes are on the crystal's structure and ground state.", "r²SCAN+rVV10 can give a metal moments that are too large, or that the real one lacks, and can choose the wrong order.", "r²SCAN puts the magnetic metals Cr, Fe and Co too low in energy beside many of their compounds, so this crystal's energy above the hull may be too high."], "caution": "The crystal's structure or ground state is in some doubt; see the notes after the results.", "structure": {"cell": {"a": 7.554, "b": 6.097, "c": 7.866, "beta": 117.56}, "sites": [["Fe", "4e", 0.1191, 0.14, 0.0649], ["Ta", "4e", 0.0293, 0.5329, 0.8303], ["Se", "4e", 0.2254, 0.7521, 0.6523], ["Se", "4e", 0.3077, 0.238, 0.8972]], "relaxed_in": "r²SCAN+rVV10", "starting_structure": "a calculated one from the Alexandria database"}, "values": {"mean_charges_e": {"Fe": 0.27, "Ta": 1.32, "Se": -0.8}, "mean_basin_volumes_Å3": {"Fe": 11.6, "Ta": 14.2, "Se": 27.2}}, "ground_state": {"method": "r²SCAN+rVV10", "program": "our DFT code", "energy_above_hull_meV_per_atom": 165, "magnetic_order": "antiferromagnetic", "kind_of_order_is_decided_in_this_method": false}, "notes_on_the_results": {"notes": ["The remaining notes are on the crystal's structure and ground state.", "The magnetic order is undecided, since the lowest states are too close to rank with confidence.", "The ground state's bands, in r²SCAN+rVV10, touch or overlap only slightly, and that functional can close a real gap."]}, "run_times": {"this_property": ["Our DFT code, r²SCAN+rVV10 single point with Bader charges (32 atoms, 168 k-points, spin-polarised): 4.4 min on 16 vCPUs (Intel Xeon)."]}}